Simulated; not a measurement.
{"formula": "Rb2MnSbF6", "space_group": "I4/mmm", "property": "refractive index and optical absorption", "method": {"name": "r²SCAN+U by independent particles, moved to HSE06's gap, without excitons, local fields, phonons or spin–orbit coupling", "program": "dft", "known_error": "We have no test on magnets, and in our tests on 54 other crystals with direct gaps over 1.2 eV, it missed the refractive index measured below the gap by 3% on average."}, "notes": ["In a magnet one shift for all transitions is crude, and those within an ion's own shell, which colour many such crystals, are missing. If p, d or f levels of Sb form a band edge, spin–orbit coupling mixes them, which can brighten a weak or forbidden transition, though not one that parity forbids, and can shrink the spread between polarisations.", "The onsets share the error of HSE06's gap. We have no test on such magnets, and in our tests on 44 magnetic insulators of 3d metals HSE06 missed the measured gap by 0.7 eV on average.", "The remaining notes are on the crystal's structure and ground state.", "In our tests on five chlorides and bromides, the gap in r²SCAN with a U was up to 1.5 eV too narrow. We have tested no fluoride, whose gap may be several eV too narrow.", "r²SCAN+U can choose the wrong magnetic order, or give one to a crystal that really has none."], "caution": "The crystal's structure or ground state is in some doubt; see the notes after the results.", "structure": {"cell": {"a": 6.096, "c": 10.226}, "sites": [["Rb", "4d", 0, 0.5, 0.25], ["Mn", "2a", 0, 0, 0], ["Sb", "2b", 0, 0, 0.5], ["F", "4e", 0, 0, 0.1984], ["F", "8h", 0.2466, 0.2466, 0]], "relaxed_in": "r²SCAN+U (U = 1.7 eV on Mn)", "starting_structure": "a calculated one from the Alexandria database"}, "values": {"refractive_index_at_long_wavelengths": 1.66, "electronic_permittivity": 2.74, "refractive_index_at_589_nm": 1.75, "refractive_index_at_589_nm_by_polarisation": {"across c": 1.69, "along c": 1.87}, "birefringence_at_long_wavelengths": 0.032, "birefringence_at_589_nm": 0.182, "abbe_number": null, "onset_of_direct_absorption_at_1_per_μm_eV": 2.58, "onset_above_band_gap_eV": 0.39, "onset_of_direct_absorption_at_10_per_μm_eV": 2.8, "direct_absorption_at_589_nm_per_μm": 0, "efficiency_of_an_ideal_solar_cell_0.5_μm_thick_by_direct_absorption_percent": 10.0}, "ground_state": {"method": "r²SCAN+U", "program": "dft", "energy_above_hull_meV_per_atom": 227, "magnetic_order": "antiferromagnetic", "kind_of_order_is_decided_in_this_method": false}, "notes_on_the_results": {"notes": ["Every transition is moved up by 0.72 eV, which makes the least direct gap 2.26 eV, as in HSE06. The band gap in HSE06 is 2.19 eV, and without phonons nothing is absorbed between the two.", "The transition across r²SCAN+U's least direct gap is forbidden or nearly so: its Kane energy 2|p|²/m is under 0.01 eV. No transition at that point up to 3.0 eV higher has a mean Kane energy of 1 eV.", "Direct absorption that is under 1 per μm, but can still matter in a thick piece, begins at the least direct gap of 2.26 eV.", "Some polarisation reaches 1 per μm at 2.31 eV, and at 2.87 eV all of them do, a spread of 0.57 eV. By axis, it is first reached at 2.87 eV across c and 2.31 eV along c. In between, the strongest absorption falls back to 0.00 per μm, at 2.50 eV.", "Up to 9 eV, the mean ε₂, smoothed by 0.1 eV, has 5 peaks, of which the lowest in energy and the most prominent are 1.9 at 2.9 eV, 1.4 at 4.6 eV, 2.6 at 7.1 eV and 1.7 at 7.9 eV.", "The mean index rises by 0.2049 from 656 to 486 nm, for an Abbe number of 3.7, which doesn't count, since the crystal absorbs at or near those wavelengths.", "Sunlight (AM1.5G) offers 10.7 mA/cm² above the band gap of 2.19 eV, of which a film 500 nm thick on a mirror, with no reflection at its front, absorbs 5.8 by direct transitions. With only the radiative loss of a perfect absorber with that gap, a film's efficiency would be 10.0%.", "The remaining notes are on the crystal's structure and ground state.", "The crystal's relaxation moved far from the starting structure.", "The magnetic order is undecided, since the orders that were compared may have ended in different structures or states.", "Against the structure on which the magnetic orders were first compared, the lowest one's relaxation strains the crystal by up to 10.9% and shifts atoms by up to 0.24 Å."]}, "run_times": {"this_property": ["HSE06 single point with band energies (20 atoms, 18 k-points, bands at 4 k-points, spin-polarised): 23 s on 16 vCPUs (Intel Xeon).", "r²SCAN+U single point with independent-particle optics (20 atoms, 100 k-points, 50-point k-mesh for the optics, 175 bands, k·p interpolation between the k-points, spin-polarised): 56 s on 16 vCPUs (Intel Xeon).", "r²SCAN+U single point with independent-particle optics (20 atoms, 100 k-points, 1 k-point for the optics, 42 empty bands, spin-polarised): 38 s on 16 vCPUs (Intel Xeon).", "Together these used 31 vCPU-minutes."]}}